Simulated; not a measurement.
{"formula": "Co2OF3", "space_group": "Cm", "property": "a calculation that gave no result", "of": {"calculation": "magnetocrystalline anisotropy", "settings": {"functional": "r2SCAN", "self-consistent": false}}, "method": {"name": "magnetocrystalline anisotropy, for the crystal as relaxed in r²SCAN+U (U = 2.3 eV on Co)", "program": "dft"}, "notes": ["The remaining notes are on the crystal's structure and ground state.", "In our tests on five chlorides and bromides, the gap in r²SCAN with a U was up to 1.5 eV too narrow. We have tested no fluoride, whose gap may be several eV too narrow.", "r²SCAN+U can choose the wrong magnetic order, or give one to a crystal that really has none."], "caution": "The crystal's structure or ground state is in some doubt; see the notes after the results.", "structure": {"cell": {"a": 6.438, "b": 6.78, "c": 6.128, "beta": 90.45}, "sites": [["Co", "2a", 0, 0, 0], ["Co", "2a", 0.0084, 0, 0.5025], ["Co", "2a", 0.4683, 0, 0.2525], ["Co", "2a", 0.534, 0, 0.7545], ["O", "2a", 0.1962, 0, 0.2396], ["O", "2a", 0.8319, 0, 0.7705], ["F", "2a", 0.2226, 0, 0.7594], ["F", "2a", 0.7878, 0, 0.2508], ["F", "4b", 0.0087, 0.3046, 0.496], ["F", "4b", 0.0122, 0.3028, 0.0148]], "relaxed_in": "r²SCAN+U (U = 2.3 eV on Co)", "starting_structure": "a calculated one from the Materials Project"}, "notes_on_the_results": {"notes": ["The anisotropy is not settled, since the spins' response to spin–orbit coupling comes out unstable. An unstable response may be the method's fault, or the calculated collinear order may be no minimum.", "The remaining notes are on the crystal's structure and ground state.", "Another structure of this formula, one from the Materials Project in space group Imma, lies 18 meV per atom below the crystal.", "Against the structure on which the magnetic orders were first compared, the lowest one's relaxation shifts atoms by up to 0.08 Å."]}, "run_times": {"this_calculation": ["r²SCAN single point with force-theorem magnetic anisotropy, stopped by an error, 3 runs (12 atoms, 75 k-points, spin-polarised): 27 to 73 s each on 16 vCPUs (AMD EPYC), summing to 2.3 min."], "relaxation_and_ground_state": ["The learned potential PET-OMat, first guess at the structure, which DFT may not use (12 atoms): 11 s on 4 vCPUs (AMD EPYC).", "r²SCAN+U single point, 18 runs (12 atoms): from 11 s (36 k-points, spin-polarised, light settings) to 2.1 min (144 k-points, spin-polarised, light settings) on 4 vCPUs (AMD EPYC), summing to 10 min.", "r²SCAN+U single point, 10 runs (spin-polarised): from 15 s (12 atoms, 180 k-points, light settings) to 2.0 min (24 atoms, 90 k-points, light settings) on 16 vCPUs (AMD EPYC), summing to 5.5 min.", "r²SCAN+U search for the lowest filling of the orbitals, 4 runs (12 atoms, spin-polarised, light settings): from 92 s to 8.0 min (both of those: 3×3×3 k-mesh) on 4 vCPUs (AMD EPYC), summing to 17 min.", "r²SCAN+U single point, 2 runs (12 atoms, spin-polarised): 85 s (64 k-points) and 6.1 min (144 k-points, light settings) on 4 vCPUs (AMD EPYC).", "r²SCAN+U single point, 4 runs (24 atoms, spin-polarised): from 47 s (90 k-points, light settings) to 20 min (140 k-points) on 16 vCPUs (AMD EPYC), summing to 26 min.", "r²SCAN+U relaxation, 7 runs (spin-polarised): from 29 s (12 atoms, 300 k-points, 2 steps) to 3.9 min (24 atoms, 150 k-points, 12 steps) on 16 vCPUs, summing to 9.8 min.", "r²SCAN+U relaxation, with its SCF unconverged (24 atoms, 140 k-points, spin-polarised): 5.6 min on 16 vCPUs (AMD EPYC).", "r²SCAN+U relaxation (24 atoms, 140 k-points, spin-polarised, 2 steps): 7.6 min on 32 vCPUs (AMD EPYC).", "r²SCAN+U single point with band energies, 2 runs (12 atoms, 300 k-points, spin-polarised): 20 s (bands at 48 k-points) and 27 s (bands at 151 k-points) on 16 vCPUs (AMD EPYC).", "Together these used 19 vCPU-hours."]}}